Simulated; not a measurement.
{"material": "amorphous SiO₂/largely crystalline HfO₂ with an oxide layer of Al, at 3.6×10¹⁴ cations/cm²", "family": "thinner and thicker dipole layers between amorphous silica and largely crystalline hafnia", "design": {"dopant": "Al", "codopant": null, "share": 50, "cations": 4}, "added_cations_1e14_per_cm2": {"Al": 3.63}, "method": "Learned potentials made this structure. NEP89 quenched the two films, and PET-MAD relaxed them, and then, with every mass set to 25 u, melted the middle of the stack at 5000 K, held it at 3200 K for 4.5 ps, cooled it to 1400 K in 9 ps and then to 100 K, and relaxed it. r²SCAN at 500 eV (PAW, Γ point, dipole correction) then relaxed it for up to 12 steps, towards 0.12 eV/Å. Atoms tagged 0 stayed where the potentials put them, and those tagged 2 moved as one body. The undoped stacks' and crystalline oxides' values were calculated beforehand in the DFT code, with the same PAW files. A threshold shift is the vacuum step of a blank, which is the same stack with a layer of HfO₂, less this stack's. The blank's layer has as many cations as this one. What HSE06 adds to the blank is taken from a blank with eight. No cell was tested for whether bonds still join the silica to the hafnia.", "check_against_measurements": "At this dose the method failed its check. With La, Al and Y, mean shifts from the blank were 0.165 V off, where predicting no shift gives 0.166, though the three came out in the measured order. From the stack with no layer, which wasn't the check's zero, they were 0.05 V off. The measured values were interpolated or scaled from other doses, and the other elements and quantities are unchecked at this one. Measured with Al alone, in other stacks: +40 mV for each 10¹⁴/cm² (Suarez-Segovia et al., IEEE Electron Device Letters), and +0.12 V for 0.56 nm of its oxide (Zheng et al., IEEE Transactions on Electron Devices, 2022).", "limits": "There is no silicon channel, gate metal or fixed charge, and the layer was put at the interface by hand. The potentials have no explicit long-range electrostatics. PET-MAD's energies favour large dipoles more than r²SCAN's do, so it probably exaggerates differences between layers. The slab's free faces can set its gap. The melt's height is fixed by an assumed volume for each oxide, which the added thickness mostly repeats.", "note": "This is one small glass. Its step scatters from glass to glass by 0.6 to 1.2 V, depending on the layer, so only the mean of many is a prediction. A state's shares are as the DFT code divides it among the atoms, and another division would give other shares.", "zero_of_the_shifts": "The blank only adds HfO₂ to HfO₂, which should shift nothing, yet its vacuum step lies 0.21 ± 0.05 V from that of the stack with no layer, for an unknown cause. So the zero of these shifts is unsure by about that much, and those from the blank were mostly more negative than the measured ones.", "threshold_shift_of_all_cells_V": {"mean": 0.254, "standard_error": 0.081, "cells": 128, "mean_from_the_stack_with_no_layer": 0.468}, "r2SCAN": {"vacuum_step_hafnia_less_silica_eV": -1.837, "slab_gap_eV": 4.406, "highest_filled_state_shares": {"Si": 0.0, "O": 0.94, "Hf": 0.05, "Al": 0.0}, "lowest_empty_state_shares": {"Si": 0.0, "O": 0.4, "Hf": 0.6, "Al": 0.0}, "threshold_shift_V": 0.235, "largest_force_left_eV_per_angstrom": 0.139, "dopants": {"Al": {"effective_coordination_number": 4.12, "oxygen_bond_angstrom": 1.764, "share_of_its_oxygens_on_Si": 0.47, "share_of_its_oxygens_on_Hf": 0.76}}, "Si_O_Si_bridges": 42, "oxygens_on_one_Si": 12, "O_O_bonds": 0}, "structure_from_the_learned_potentials": {"cell_angstrom": [10.5, 10.5, 27.0], "elements": "Si Si O O Si O O Si O Si Si Si O O O O Si Si O O O O Si O O O O O Si O Si O O O O O Si O Si O Si O O O O O O O O O Si O Si Si Si Si O Si O O O O O Si Si O O O O O O Si O O O O O O Hf O O O O O Hf O O Hf O Hf O O Hf O O O Hf Hf O Hf Hf O O Hf O O O O Hf Hf O Hf Hf Hf O O O O Hf O O O O O O O Hf O Hf Hf O O Hf O O O O Hf Hf Hf O Hf O O O O O Al O O Al O Al Al", "tags": "1001111011100101110100101010010110101001110001111110100011100001001110101122122121122222211111211212222112122221212111122211111121222121212111221111111111", "positions_angstrom": [[8.998, 6.12, 14.206], [10.06, 7.42, 6.174], [2.42, 7.739, 7.312], [3.589, 8.381, 9.759], [1.898, 3.715, 13.182], [0.58, 3.531, 9.239], [5.753, 5.872, 9.577], [6.4, 3.985, 6.72], [6.25, 10.464, 10.91], [3.092, 1.198, 12.144], [8.548, 2.146, 11.486], [7.18, 6.887, 5.868], [9.618, 8.591, 7.226], [4.245, 0.244, 12.875], [2.889, 2.609, 8.237], [0.673, 9.798, 9.874], [0.184, 4.024, 10.692], [7.068, 4.89, 9.37], [6.654, 5.325, 5.778], [0.154, 5.605, 10.905], [2.307, 5.9, 5.517], [6.117, 7.909, 5.137], [4.655, 5.349, 10.671], [0.992, 3.598, 6.711], [4.011, 4.068, 9.919], [8.722, 7.001, 5.308], [9.573, 7.876, 10.499], [6.251, 1.048, 8.284], [8.091, 9.01, 7.591], [5.39, 4.685, 11.985], [3.432, 8.661, 8.163], [2.512, 0.99, 10.571], [1.122, 3.381, 11.806], [0.709, 1.144, 8.158], [9.184, 3.532, 11.038], [4.889, 4.062, 7.29], [9.254, 6.422, 11.067], [2.571, 5.163, 7.991], [4.986, 8.916, 5.762], [5.087, 9.203, 15.649], [1.743, 0.306, 9.227], [10.079, 9.527, 12.366], [0.806, 8.001, 5.27], [0.138, 6.085, 6.935], [6.625, 2.439, 6.139], [8.79, 4.505, 14.324], [8.333, 1.24, 10.188], [8.786, 6.468, 12.618], [7.964, 6.861, 15.198], [8.22, 5.753, 10.037], [3.13, 7.811, 11.222], [2.778, 10.134, 8.155], [0.224, 8.836, 11.08], [1.266, 2.675, 8.045], [3.678, 4.028, 8.357], [6.469, 0.862, 6.66], [3.43, 6.248, 11.024], [5.872, 3.222, 11.484], [7.107, 2.418, 12.292], [7.447, 4.266, 7.92], [7.717, 10.283, 6.603], [4.834, 8.659, 7.368], [3.55, 8.438, 5.076], [7.067, 0.342, 9.597], [1.484, 5.181, 6.765], [7.299, 7.582, 7.353], [4.807, 2.045, 11.562], [7.785, 9.497, 9.069], [9.485, 1.654, 12.751], [5.354, 0.035, 5.735], [1.548, 7.986, 11.496], [2.321, 7.546, 5.698], [0.061, 6.515, 14.643], [10.382, 5.562, 17.16], [3.574, 4.248, 21.873], [6.019, 7.742, 21.921], [4.832, 4.171, 17.76], [6.339, 5.991, 20.109], [7.456, 0.743, 20.389], [4.963, 7.884, 17.938], [3.618, 5.987, 19.913], [2.978, 2.534, 13.124], [10.014, 7.702, 18.195], [8.873, 9.49, 19.912], [7.457, 4.242, 20.395], [8.827, 7.743, 21.87], [3.573, 0.743, 21.864], [2.208, 7.74, 20.391], [6.014, 0.738, 21.914], [0.86, 7.464, 16.721], [2.41, 7.806, 17.996], [2.468, 5.202, 13.277], [9.116, 9.507, 17.818], [10.119, 0.794, 18.002], [8.821, 0.745, 21.865], [6.538, 0.518, 14.027], [3.478, 9.366, 14.204], [10.121, 5.99, 21.498], [1.946, 0.223, 13.007], [2.208, 4.242, 20.395], [4.872, 9.488, 21.492], [6.338, 2.493, 20.107], [1.093, 9.491, 20.111], [6.469, 7.613, 16.376], [2.417, 2.459, 16.39], [6.018, 4.238, 21.924], [2.322, 5.85, 16.051], [8.866, 2.496, 19.913], [4.87, 5.989, 21.5], [2.204, 0.742, 20.393], [3.617, 2.498, 19.914], [9.391, 2.691, 14.661], [7.459, 7.74, 20.394], [3.818, 2.527, 17.845], [1.089, 5.99, 20.104], [7.864, 2.082, 15.924], [10.215, 2.858, 16.594], [7.712, 9.431, 16.343], [8.676, 2.419, 17.841], [8.825, 4.248, 21.87], [3.621, 9.488, 19.908], [1.088, 2.491, 20.103], [2.493, 0.67, 18.317], [7.603, 7.351, 18.086], [2.132, 8.012, 14.766], [2.726, 10.151, 16.014], [1.253, 4.184, 16.561], [7.584, 0.739, 18.255], [10.12, 9.49, 21.5], [3.979, 6.013, 17.593], [0.769, 7.738, 21.92], [0.764, 0.742, 21.922], [4.87, 2.491, 21.499], [4.968, 0.891, 17.27], [0.768, 4.238, 21.921], [8.098, 4.337, 18.233], [3.577, 7.741, 21.863], [3.836, 9.566, 17.639], [10.119, 2.491, 21.497], [6.547, 0.468, 15.942], [6.651, 3.492, 10.1], [1.116, 0.769, 16.605], [6.344, 9.489, 20.101], [8.867, 5.993, 19.912], [2.317, 4.252, 18.266], [0.055, 0.931, 14.863], [5.162, 6.202, 16.054], [5.875, 0.732, 12.418], [3.873, 8.243, 12.575], [0.208, 9.354, 16.497], [8.946, 6.066, 18.13], [0.859, 3.608, 14.46], [0.212, 0.341, 13.227], [1.821, 6.386, 14.302]]}, "structure_after_r2SCAN": {"cell_angstrom": [10.5, 10.5, 27.0], "elements": "Si Si O O Si O O Si O Si Si Si O O O O Si Si O O O O Si O O O O O Si O Si O O O O O Si O Si O Si O O O O O O O O O Si O Si Si Si Si O Si O O O O O Si Si O O O O O O Si O O O O O O Hf O O O O O Hf O O Hf O Hf O O Hf O O O Hf Hf O Hf Hf O O Hf O O O O Hf Hf O Hf Hf Hf O O O O Hf O O O O O O O Hf O Hf Hf O O Hf O O O O Hf Hf Hf O Hf O O O O O Al O O Al O Al Al", "tags": "1001111011100101110100101010010110101001110001111110100011100001001110101122122121122222211111211212222112122221212111122211111121222121212111221111111111", "positions_angstrom": [[8.811, 6.003, 14.08], [10.06, 7.42, 6.174], [2.42, 7.739, 7.312], [3.604, 8.34, 9.742], [1.771, 3.485, 13.101], [0.593, 3.631, 9.146], [5.787, 5.821, 9.622], [6.4, 3.985, 6.72], [6.026, 10.324, 10.78], [2.617, 0.925, 12.151], [8.552, 2.162, 11.412], [7.18, 6.887, 5.868], [9.618, 8.591, 7.226], [3.881, -0.006, 12.521], [2.889, 2.609, 8.237], [0.589, 9.704, 9.764], [0.242, 4.001, 10.634], [7.083, 4.833, 9.391], [6.654, 5.325, 5.778], [0.182, 5.538, 11.067], [2.307, 5.9, 5.517], [6.117, 7.909, 5.137], [4.668, 5.267, 10.686], [0.992, 3.598, 6.711], [4.082, 3.983, 9.902], [8.722, 7.001, 5.308], [9.636, 7.703, 10.302], [6.251, 1.048, 8.284], [8.091, 9.01, 7.591], [5.421, 4.762, 12.056], [3.432, 8.661, 8.163], [2.286, 0.933, 10.554], [1.213, 3.231, 11.618], [0.709, 1.144, 8.158], [9.263, 3.461, 10.883], [4.889, 4.062, 7.29], [9.254, 6.332, 11.01], [2.571, 5.163, 7.991], [4.986, 8.916, 5.762], [4.796, 8.989, 15.503], [1.656, 0.236, 9.169], [9.874, 9.283, 12.214], [0.806, 8.001, 5.27], [0.138, 6.085, 6.935], [6.625, 2.439, 6.139], [8.608, 4.412, 14.265], [8.145, 1.189, 10.24], [8.625, 6.391, 12.5], [7.766, 6.737, 15.058], [8.315, 5.657, 9.923], [3.136, 7.693, 11.162], [2.778, 10.134, 8.155], [0.184, 8.712, 10.957], [1.266, 2.675, 8.045], [3.678, 4.028, 8.357], [6.469, 0.862, 6.66], [3.366, 6.127, 10.913], [6.082, 3.311, 11.752], [7.432, 2.697, 12.544], [7.447, 4.266, 7.92], [7.717, 10.283, 6.603], [4.834, 8.659, 7.368], [3.55, 8.438, 5.076], [6.957, 0.273, 9.58], [1.484, 5.181, 6.765], [7.299, 7.582, 7.353], [5.066, 2.133, 11.853], [7.776, 9.478, 9.072], [9.535, 1.517, 12.537], [5.354, 0.035, 5.735], [1.566, 7.988, 11.44], [2.321, 7.546, 5.698], [-0.109, 6.361, 14.487], [10.03, 5.32, 16.945], [3.182, 3.985, 21.624], [5.627, 7.48, 21.672], [4.443, 3.927, 17.517], [5.947, 5.728, 19.86], [7.064, 0.48, 20.14], [4.624, 7.637, 17.723], [3.226, 5.725, 19.664], [2.775, 2.226, 13.121], [9.641, 7.451, 17.97], [8.481, 9.227, 19.663], [7.064, 3.979, 20.146], [8.435, 7.48, 21.621], [3.181, 0.481, 21.615], [1.815, 7.477, 20.142], [5.622, 0.475, 21.665], [0.511, 7.209, 16.538], [2.061, 7.566, 17.804], [2.417, 4.931, 13.257], [8.778, 9.271, 17.58], [9.758, 0.558, 17.772], [8.428, 0.482, 21.616], [6.157, 0.306, 13.864], [3.286, 9.152, 14.058], [9.729, 5.728, 21.249], [1.595, -0.026, 13.038], [1.815, 3.979, 20.146], [4.48, 9.226, 21.244], [5.946, 2.23, 19.858], [0.701, 9.228, 19.862], [6.153, 7.393, 16.155], [2.042, 2.195, 16.139], [5.626, 3.975, 21.676], [2.021, 5.612, 15.91], [8.474, 2.233, 19.664], [4.478, 5.726, 21.252], [1.812, 0.48, 20.144], [3.225, 2.236, 19.665], [8.982, 2.519, 14.394], [7.067, 7.477, 20.146], [3.421, 2.288, 17.607], [0.696, 5.727, 19.855], [7.477, 1.899, 15.686], [9.834, 2.657, 16.353], [7.383, 9.217, 16.118], [8.315, 2.191, 17.583], [8.433, 3.985, 21.622], [3.228, 9.225, 19.659], [0.695, 2.228, 19.854], [2.111, 0.42, 18.088], [7.23, 7.095, 17.867], [2.013, 7.769, 14.554], [2.401, 9.906, 15.818], [0.88, 3.936, 16.32], [7.211, 0.5, 17.99], [9.728, 9.227, 21.251], [3.66, 5.783, 17.348], [0.377, 7.476, 21.672], [0.371, 0.48, 21.673], [4.477, 2.228, 21.251], [4.599, 0.659, 17.084], [0.376, 3.976, 21.672], [7.725, 4.096, 17.984], [3.184, 7.479, 21.614], [3.486, 9.318, 17.447], [9.726, 2.228, 21.249], [6.208, 0.264, 15.795], [6.753, 3.5, 10.275], [0.769, 0.518, 16.391], [5.951, 9.226, 19.852], [8.474, 5.73, 19.663], [1.907, 3.924, 18.04], [-0.455, 0.68, 14.763], [4.861, 5.975, 15.815], [5.522, 0.509, 12.265], [3.916, 7.999, 12.533], [-0.114, 9.092, 16.279], [8.574, 5.811, 17.886], [0.579, 3.398, 14.227], [-0.141, 0.073, 13.174], [1.669, 6.152, 14.164]]}, "run_times": ["melt and quench of 2 cells with the learned potential PET-MAD, 64 runs (154 atoms): 1,910 to 7,190 s each on 4 vCPUs (AMD EPYC, Intel Xeon).", "r²SCAN relaxation, 128 runs (154 atoms): 103 to 840 s each on 16 vCPUs (AMD EPYC, Intel Xeon).", "HSE06 single point, 4 runs (154 atoms): 361 to 595 s each on 16 vCPUs (AMD EPYC)."]}